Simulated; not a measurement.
{"formula": "Cu4SeS3", "space_group": "Pmn2_1", "property": "plasma frequency and Fermi velocity", "method": {"name": "r²SCAN", "program": "The DFT code and BoltzTraP2 26.3.1", "known_error": "In our tests on 28 metals, its plasma frequencies missed the measured ones by 13% in the median and were mostly too high, most of all in the magnets Fe and FeSn, at 1.7 and 2.6 times the measured."}, "notes": ["BoltzTraP2 interpolated the bands from 2178 irreducible k-points. The sums over the Fermi surface are at 300 K, without spin–orbit coupling. The plasma frequency is Drude's, unscreened. All electrons are taken to have one mean free path λ, which isn't calculated. Correlations that make electrons heavier are left out."], "values": {"plasma_frequency_eV": 4.2, "rms_fermi_velocity_1e5_m_per_s": 3.99, "resistivity_times_mean_free_path_1e-16_ohm_m2": 11.9, "lowest_plasma_frequency_eV": 4.0, "highest_plasma_frequency_eV": 4.48, "resistivity_times_mean_free_path_along_best_axis_1e-16_ohm_m2": 10.5, "resistivity_times_mean_free_path_along_worst_axis_1e-16_ohm_m2": 13.2}, "structure": {"cell": {"a": 7.252, "b": 6.307, "c": 6.265}, "sites": [["Cu", "2a", 0, 0.1645, 0], ["Cu", "2a", 0, 0.8147, 0.4804], ["Cu", "4b", 0.239, 0.6594, 0.9803], ["Se", "2a", 0, 0.163, 0.6236], ["S", "2a", 0, 0.8316, 0.1252], ["S", "4b", 0.2494, 0.3343, 0.1241]], "relaxed_in": "r²SCAN", "starting_structure": "a calculated one from the Alexandria database"}, "ground_state": {"method": "r²SCAN", "program": "dft", "energy_above_hull_meV_per_atom": 33, "magnetic_order": "none"}, "notes_on_the_results": {"notes": ["The plasma frequency is 4.48 eV along c, 4.10 along b and 4.00 along a, with a root mean square of 4.20. On their own k-mesh, these sums have 0.76 states per eV and atom at the Fermi level.", "The resistivity times λ is 10.5 × 10⁻¹⁶ Ω m² along c, 12.5 along b and 13.2 along a, with a harmonic mean of 11.9."]}, "run_times": {"this_property": ["r²SCAN single point with band energies, 12 runs (16 atoms, 150 k-points): from 21 s (bands at 63 k-points) to 87 s (bands at 726 k-points) on 16 vCPUs (AMD EPYC), summing to 11 min.", "BoltzTraP2, band interpolation and Boltzmann transport, 5 runs (16 atoms, 10 bands): from 4 s (63 irreducible k-points) to 30 s (2,178 irreducible k-points) on 4 vCPUs (AMD EPYC), summing to 48 s.", "Together these used 2.9 vCPU-hours."]}}